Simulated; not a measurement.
{"formula": "CrGe2", "space_group": "Pnma", "property": "orbital make-up of the electronic states", "method": {"name": "r²SCAN, with Löwdin's projections of the states", "program": "our DFT code", "known_error": "In our tests on 61 crystals, our DFT code and VASP agreed within 0.05 eV on a centre and 1 point on a share nine times in ten, but another choice of orbitals often changes a share by 10 to 60% of itself, and typically moves a centre by 0.1 eV, or by 0.3 for an early metal's d and 0.7 for a metal's p."}, "notes": ["Our DFT code projects the states on free atoms' orbitals, made orthogonal by Löwdin's method, and our own script averages over energy, so counts and shares are approximate.", "A shell's centre is the mean energy of the middle 80% of its filled states, over all its element's atoms, and its marks are the means around their 10% and 90% points. Its count includes its share of the bonds, so a formally empty shell has one too.", "Energies are from the Fermi level, and states are counted down to −17 eV. A shell may have gaps between its marks, so its centre is a mean and needn't be a level. Weight in a distant band can pull a mark far out, and the centre too.", "Densities of states are of both spins, and are converged to about 5%, except beside narrow peaks and in dips. Those at the Fermi level are averaged over about 0.1 eV, so beside a steep edge they take in its tail.", "The rest of the states lies in shells that aren't named, such as most elements' outer s, or in no orbital, as between the atoms. Most metals' empty p shells aren't projected on, so their neighbours' counts and shares take in part of that weight.", "The remaining notes are on the crystal's structure and ground state.", "r²SCAN puts the magnetic metals Cr, Fe and Co too low in energy beside many of their compounds, so one that has been made can seem unstable, most of all where that element is among its competing phases.", "r²SCAN can give a metal moments that are too large, or that the real one lacks, and can choose the wrong order.", "r²SCAN's large moments on Cr made several metals' volumes over 5% too large in our tests."], "caution": "The crystal's structure or ground state is in some doubt; see the notes after the results.", "values": {"filled_shells": {"Cr 3d": {"electrons_per_atom": 5.2, "centre_eV": -1.93, "lower_mark_eV": -4.9, "upper_mark_eV": -0.5}, "Ge 4s": {"electrons_per_atom": 1.4, "centre_eV": -8.48, "lower_mark_eV": -12.0, "upper_mark_eV": -3.0}, "Ge 4p": {"electrons_per_atom": 2.7, "centre_eV": -3.81, "lower_mark_eV": -9.4, "upper_mark_eV": -0.9}}, "states_at_the_fermi_level_per_eV_per_atom": 0.32, "mean_states_per_eV_per_atom_in_ranges_from_the_fermi_level": {"−1.5 to 0 eV": 0.73, "−0.3 to 0 eV": 0.4, "0 to 0.3 eV": 0.31, "0 to 1.5 eV": 0.42}, "shares_at_the_fermi_level_percent": {"Cr 3d": 59, "Ge 4p": 32, "Ge 4s": 6, "the rest": 3}, "states_at_the_fermi_level_per_eV_per_atom_of_its_element": {"Cr 3d": 0.57, "Ge 4s": 0.029, "Ge 4p": 0.15}}, "structure": {"cell": {"a": 6.263, "b": 3.538, "c": 8.399}, "sites": [["Cr", "4c", 0.2477, 0.25, 0.172], ["Ge", "4c", 0.3629, 0.25, 0.4591], ["Ge", "4c", 0.4359, 0.25, 0.8647]], "relaxed_in": "r²SCAN", "starting_structure": "a guess, made by putting other elements into another crystal's structure, and relaxing or resizing it with learned potentials"}, "ground_state": {"method": "r²SCAN", "program": "our DFT code", "energy_above_hull_meV_per_atom": 133, "magnetic_order": "antiferromagnetic"}, "notes_on_the_results": {"notes": ["Within 1.5 eV of the Fermi level the density of states, per eV and atom and averaged over about 0.1 eV, is highest (1.00) at −1.25 eV. Within 1.5 eV of the Fermi level it is lowest (0.30) at +0.20 eV.", "The remaining notes are on the crystal's structure and ground state.", "Learned potentials relaxed some other structures of this formula and put them higher, and DFT didn't calculate them, so one may still be lower."]}, "run_times": {"this_property": ["Our DFT code, r²SCAN single point with density of states (12 atoms, 300 k-points, 1,672-point k-mesh for the density of states, spin-polarised): 2.8 min on 16 vCPUs (AMD EPYC)."]}}